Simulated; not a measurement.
{"formula": "CaSiN2", "space_group": "Pbca", "property": "point defect", "of": {"defect": "C on N's site", "site": ["N", "8c", 0.1486, 0.7231, 0.0354]}, "method": {"name": "r²SCAN supercell at one k-point, searched from several starting structures in PBEsol, corrected for its size, and set against HSE06's band edges", "program": "VASP 6.6.1, with our DFT code for the band edges and the permittivity, and pydefect 0.10.1 for the correction", "known_error": "Twenty-four acceptors' levels were 0.26 eV from measured ones on average, and mostly too deep; formation energies were 0.5 eV off for Schottky and Frenkel pairs, nearly all in halides, and a like calculation of neutral oxygen vacancies was 0.8 eV off."}, "notes": ["Each charge's spin was chosen at a k-point that splits degenerate levels, and in PBEsol unless another came close there, so a higher one may be the true one. Only the nearest neighbours are listed, so longer bonds may be left out. HSE06 often makes so wide a gap too narrow, by a few tenths of an eV or, in the widest, by over 2 eV, so levels may lie further from one edge or both than is given, and one just inside the true gap may be missed. The edges' error also passes into the formation energies of charged states, and of those with a shallow or localised carrier.", "The remaining notes are on the crystal's structure and ground state.", "A real form can lie above another if it is made at high pressure or temperature. DFT can also misrank two forms, as r²SCAN puts rutile above anatase, and hcp Co above bcc.", "The gap in r²SCAN is typically 20 to 30% too narrow, by our tests."], "structure": {"cell": {"a": 5.121, "b": 10.196, "c": 14.788}, "sites": [["Ca", "8c", 0.1521, 0.2257, 0.1875], ["Ca", "8c", 0.241, 0.509, 0.5651], ["Si", "8c", 0.1837, 0.23, 0.4373], ["Si", "8c", 0.2272, 0.5163, 0.812], ["N", "8c", 0.0949, 0.5232, 0.2156], ["N", "8c", 0.1486, 0.7231, 0.0354], ["N", "8c", 0.1953, 0.5732, 0.4091], ["N", "8c", 0.2234, 0.1799, 0.8382]], "relaxed_in": "r²SCAN", "starting_structure": "a measured one from the Crystallography Open Database"}, "values": {"host_band_gap_eV": 4.75, "stable_charges": [1, 0, -1], "transition_levels": [{"charges": "+1/0", "above_valence_band_eV": 1.15, "below_conduction_band_eV": 3.59}, {"charges": "0/-1", "above_valence_band_eV": 1.84, "below_conduction_band_eV": 2.9}], "formation_energy_with_fermi_level_at_valence_band_top_eV": {"+1": 0.73, "0": 1.88, "-1": 3.72}, "formation_energy_with_fermi_level_in_mid_gap_eV": 1.35, "growth_for_these_energies": {"favours_the_defect": "most", "chemical_potentials_from_elements_at_0_K_eV": {"C": -0.03, "N": -2.26}, "in_equilibrium_with": ["solid Ca₂C₃ from our own calculations", "solid SiC from the Materials Project", "solid CaSi from the Materials Project"]}, "unpaired_electrons": {"+1": 2, "0": 1, "-1": 0}, "capture_of_a_carrier": {"charge_before": 0, "captures": "electron", "zero_phonon_line_eV": 2.9, "relaxation_energy_eV": 0.85, "mean_phonon_energy_meV": 76, "huang_rhys_factor": 11.2, "classical_barrier_to_nonradiative_capture_eV": 1.24, "emission_peak_if_radiative_eV": 2.05, "emission_width_at_300_K_eV": 0.63}}, "ground_state": {"method": "r²SCAN", "program": "our DFT code", "energy_above_hull_meV_per_atom": 14, "magnetic_order": "none"}, "notes_on_the_results": {"notes": ["Charges from +1 to −1 were calculated, in a supercell of 128 atoms whose images lie 10.2 Å apart. There, at one mean-value k-point, away from Γ, VASP relaxed twelve defect structures with PBEsol, and then, with r²SCAN, the best at each charge that the defect held. A relaxation stops, often at its first step in the second functional, once it is predicted to gain under 4 meV more in the first or 8 meV in the second, and that gain is counted. One that runs out of steps may have up to 50 meV left. The size correction (after Kumagai and Oba) uses a static permittivity of 10.9 to 17.4 by axis. Of three sites it is on the one that is lowest at a charge of −1, by 0.06 and 0.06 eV in PBEsol. Its other charges were started only there, and on another site its levels may differ. Of the four sites that N has, only three were calculated.", "Aligned by the mean electrostatic potential, HSE06's valence-band top lies 0.59 eV below r²SCAN's, and its conduction-band bottom 0.15 eV above r²SCAN's, whose gap is 4.01 eV with the supercell's settings. Unless it is said below, a deep level stays put while those edges move, so its depth changes by that edge's shift.", "At a charge of −1, it has 2 Si at 1.79 Å and 2 Ca at 2.46 Å, where N had 2 Si at 1.75 Å and 2 Ca at 2.47 Å. At a charge of 0, with one unpaired electron and 61% of the atoms' spin on one C, it has 2 Si at 1.83 Å and 2 Ca at 2.60 Å, where N had 2 Si at 1.75 Å and 2 Ca at 2.47 Å. At a charge of +1, with two unpaired electrons and 59% of the atoms' spin on one C, it has 2 Si at 1.87 Å and 1 Ca at 2.71 Å, where N had 2 Si at 1.75 Å and 2 Ca at 2.47 Å (of which 1 Ca is now 2.80 Å away).", "At a charge of 0 the defect can capture an electron from the conduction-band bottom, which frees 2.90 eV. The atoms then move, by 3.1 amu^½ Å in mass-weighted distance, and give 0.85 eV to phonons, so the emission peaks at 2.05 eV. Of that relaxation, 0.25 eV is the correction for the cell's size, mostly for the ions' polarisation beyond it. The motion and its forces are only those within the cell. By the forces that set off that motion, the phonons' mean energy is 76 meV, and so the Huang–Rhys factor is 11. That makes the band 0.60 eV wide at half its height in the cold, and 0.63 eV at 300 K. The two states' parabolas cross 1.2 eV up, which is the classical barrier to capture without light. Any error in HSE06's gap passes into these energies. Stiff modes rule the phonons' mean energy, so the Huang–Rhys factor is a lower bound. The electron is taken from its band's edge, though by this method it first traps itself in this crystal, by perhaps 0.20 eV, which would lower the zero-phonon line by as much. In our tests in GaN, this method's emission peaks were 0.15 to 0.9 eV too low.", "N₂ is taken as no richer than at 1000 K and 1 bar, and all else is at 0 K. With the Fermi level less than 1.02 eV below the conduction-band bottom its energy is below zero, so it would form until it had pushed the Fermi level back.", "The remaining notes are on the crystal's structure and ground state.", "The crystal lies 14 meV per atom above another structure of this formula, one from our own calculations in space group P2_12_12_1."]}, "run_times": {"this_property": ["Our DFT code, r²SCAN single point (64 atoms, 16 k-points): 15 s on 16 vCPUs (AMD EPYC).", "Our DFT code, HSE06 single point with band energies (64 atoms, 8 k-points, bands at 1 k-point): 3.4 min on 32 vCPUs (AMD EPYC).", "Our DFT code, r²SCAN single point with band energies (64 atoms, 30 k-points, bands at 4 k-points): 25 s on 16 vCPUs (AMD EPYC).", "Our DFT code, r²SCAN DFPT Γ-point phonons, permittivity and Born charges with their ground state (64 atoms, 16 k-points, further k-points of its own for the field's response): 5.7 min on 16 vCPUs (AMD EPYC).", "pydefect, finite-size charge corrections, 13 runs: 2 to 4 s each on 4 vCPUs (AMD EPYC), summing to 40 s.", "Its runs, timed or not, include those on the perfect crystal, and any on an element, but not those behind its hull of competing phases."]}}